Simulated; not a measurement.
{"formula": "Cu2SiS3", "space_group": "Cc", "property": "piezoelectric response", "method": {"name": "r²SCAN, from the Berry phases and stresses of strained cells, the Born charges and the vibrations at Γ, at 0 K", "program": "dft", "known_error": "In our tests of r²SCAN on three crystals like wurtzite, d₃₃ was 2 to 20% from the measured one, and a soft crystal's coefficients, or those whose electrons' and atoms' parts largely cancel, can be much further off."}, "notes": ["The coefficients are the independent ones of one domain, in Voigt's notation, with x along a and y in the plane of a and b. e is for a held strain, and d for a free crystal.", "The remaining notes are on the crystal's structure and ground state.", "r²SCAN puts Cu's and Ag's filled d levels too high, so such a compound's gap is typically 0.6 to 1.1 eV too narrow, and can close."], "caution": "Some of these results are doubtful; see the notes after them.", "structure": {"cell": {"a": 6.308, "b": 11.102, "c": 6.288, "beta": 108.31}, "sites": [["Cu", "4a", 0, 0.0875, 0], ["Cu", "4a", 0.0003, 0.2551, 0.4978], ["Si", "4a", 0.0216, 0.4152, 0.0203], ["S", "4a", 0.3716, 0.4158, 0.117], ["S", "4a", 0.3824, 0.2387, 0.6178], ["S", "4a", 0.3868, 0.0757, 0.1448]], "relaxed_in": "r²SCAN", "starting_structure": "a calculated one from the Materials Project"}, "values": {"largest_longitudinal_e_C_per_m2": 0.17, "largest_longitudinal_d_pC_per_N": 1.3, "largest_shear_d_pC_per_N": 2.0, "size_of_hydrostatic_d_pC_per_N": 0.9, "largest_longitudinal_g_mV_m_per_N": 16.7, "largest_thickness_coupling_k2_percent": 0.2, "largest_shear_thickness_coupling_k2_percent": 0.3, "largest_clamped_film_e31f_C_per_m2": 0.11, "largest_harvesting_figure_GPa": 0.1, "e_C_per_m2": {"e11": 0.14, "e12": -0.05, "e13": -0.03, "e15": 0.05, "e24": 0.06, "e26": -0.08, "e31": 0.07, "e32": 0.02, "e33": 0.13, "e35": -0.02}, "d_pC_per_N": {"d11": 1.2, "d12": -0.6, "d13": -0.4, "d15": 0.8, "d24": 1.1, "d26": -1.5, "d31": 0.4, "d32": -0.4, "d33": 0.8, "d35": -0.8}, "elastic_constants_GPa": {"C11": 152, "C12": 60.7, "C13": 52.3, "C22": 157, "C23": 54.0, "C33": 157, "C44": 34.9, "C55": 32.8, "C66": 42.8, "C15": 12.7, "C25": -14.3, "C35": -1.1, "C46": -12.7}}, "ground_state": {"method": "r²SCAN", "program": "dft", "energy_above_hull_meV_per_atom": 6, "magnetic_order": "none"}, "notes_on_the_results": {"notes": ["The longitudinal e is largest in size along (x, y, z) = (0.95, 0.00, 0.30), at +0.17 C/m². Of that, −0.62 comes from the electrons with the atoms held, and +0.79 from the atoms' shifts, to which the vibration at 553 cm⁻¹ (63% Si and 37% S, by kinetic energy) gives +0.42.", "A plate's most nearly longitudinal thickness vibration has a coupling k² of up to 0.2%, with the plate's normal along (x, y, z) = (0.95, 0.00, 0.32). Along it, the static permittivity with the cell held is 9.1, and the stiffness against stretching is 159 GPa. A shear thickness vibration's k² is up to 0.3%, with the normal along (x, y, z) = (−0.87, 0.47, 0.16).", "In a film that its substrate holds in the plane, the transverse coefficient e₃₁,f, which is the charge on its faces for a stretch in the plane, is up to 0.11 C/m² in size, with the film's normal along (x, y, z) = (0.52, 0.82, 0.26). The harvesting figure e₃₁,f²/ε is up to 0.1 GPa, with the normal along (x, y, z) = (0.52, 0.81, 0.25), where the film's relative permittivity is 9.3.", "In size, the largest longitudinal d is 1.3 pC/N, along (x, y, z) = (0.98, 0.00, 0.20). The largest voltage coefficient g of a plate with electrodes on its faces, which is d over the free crystal's permittivity, both along its normal, is 16.7 mV m/N, along (x, y, z) = (0.98, 0.00, 0.21). The largest shear coefficient of any cut is 2.0 pC/N in size, with the field along (x, y, z) = (−0.88, 0.38, 0.28), and the shear in a plane that contains the field. The hydrostatic coefficient, which is the polarisation that an equal pressure on all sides gives, is 0.9 pC/N in size.", "The electrons' and the atoms' parts largely cancel, so e and the figures that follow from it are rough."]}, "run_times": {"this_property": ["r²SCAN DFPT Γ-point phonons, permittivity and Born charges with their ground state (12 atoms, 80 k-points, 504-point k-mesh for the field's response in a reduced basis): 17 min on 16 vCPUs (Intel Xeon).", "r²SCAN single point with Berry-phase polarisation, 5 runs (12 atoms, 6×6×6 k-mesh): 66 to 70 s each on 4 vCPUs (AMD EPYC), summing to 5.6 min.", "r²SCAN single point with Berry-phase polarisation, 4 runs (12 atoms, 6×6×6 k-mesh): 68 to 78 s each on 16 vCPUs (AMD EPYC), summing to 4.9 min.", "Together these used 6.1 vCPU-hours."]}}